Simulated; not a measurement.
{"formula": "TbCl2F", "space_group": "C2/c", "property": "Seebeck coefficient against doping and temperature", "of": {"carriers": "electrons"}, "method": {"name": "Boltzmann equation at a constant relaxation time, on HSE06's bands without spin–orbit coupling, as our own script fitted them to its levels and r²SCAN's", "program": "Our DFT code and BoltzTraP2 26.3.1", "known_error": "In our only tests with gaps over 1 eV in r²SCAN, on three oxides and TiCoSb, whose gaps reach 2.2 eV, it fell short of all 14 measured coefficients, typically by a third. Those tests were with spin–orbit coupling."}, "notes": ["BoltzTraP2 interpolated the bands from 387 k-points that symmetry leaves distinct, and misses further points near the edges by about 1 meV.", "Each mass is that of one parabolic band with as many electrons and the same conductivity or Seebeck coefficient.", "The values without an axis are for grains of all orientations side by side. In so low a symmetry the axes are the conductivity's principal ones, which are found anew at each doping and temperature.", "While one sign of carrier conducts, the coefficient depends on how the relaxation time changes with energy, and not on its length. The second set of values has scattering in proportion to the density of states, which in doped crystals missed measurements by more, nearly always falling short, and sometimes had the wrong sign.", "Doping only moves the Fermi level in the static crystal's bands, which is crude at 10²¹ per cm³. Phonon drag and polarons are left out, and whether the crystal can be so doped or so heated isn't calculated.", "The remaining notes are on the crystal's structure and ground state.", "Tb is calculated as trivalent, with its 4f electrons held in the core, so their moment and levels are left out. Its PAW file is pslibrary's, regenerated with an added f projector that was set by agreement with VASP.", "Tb's filled 4f level can really lie above the anions' bands, and narrow the gap greatly.", "The gap in r²SCAN is usually too narrow, unless a real 4f level lies inside it."], "caution": "Some of these results are doubtful; see the notes after them.", "structure": {"cell": {"a": 8.884, "b": 5.808, "c": 6.827, "beta": 109.79}, "sites": [["Tb", "4e", 0, 0.2316, 0.25], ["Cl", "8f", 0.1896, 0.4732, 0.6059], ["F", "4a", 0, 0, 0]], "relaxed_in": "r²SCAN", "starting_structure": "a calculated one from the Materials Project"}, "values": {"net_doping_per_cm3": [1e+18, 1e+19, 1e+20, 1e+21], "seebeck_coefficient_microvolt_per_K": {"300 K": [-627, -431, -247, -100], "600 K": [-742, -544, -349, -169], "900 K": [-797, -599, -401, -211]}, "seebeck_coefficient_with_scattering_by_density_of_states_microvolt_per_K": {"300 K": [-509, -313, -142, -59], "600 K": [-648, -451, -260, -106], "900 K": [-721, -523, -328, -152]}, "seebeck_coefficient_by_axis_microvolt_per_K": {"best conducting": {"300 K": [-639, -442, -256, -97], "600 K": [-739, -541, -344, -160], "900 K": [-786, -587, -390, -197]}, "second": {"300 K": [-607, -411, -233, -98], "600 K": [-734, -536, -342, -164], "900 K": [-792, -593, -396, -207]}, "third": {"300 K": [-638, -441, -252, -114], "600 K": [-770, -572, -378, -209], "900 K": [-838, -639, -442, -253]}}, "conductivity_over_relaxation_time_1e18_per_ohm_m_s": {"300 K": [0.017, 0.17, 1.6, 14], "600 K": [0.014, 0.14, 1.4, 13], "900 K": [0.012, 0.12, 1.2, 11]}, "conductivity_over_relaxation_time_by_axis_1e18_per_ohm_m_s": {"best conducting": {"300 K": [0.025, 0.25, 2.5, 22], "600 K": [0.022, 0.22, 2.1, 20], "900 K": [0.018, 0.18, 1.8, 17]}, "second": {"300 K": [0.018, 0.18, 1.7, 13], "600 K": [0.014, 0.14, 1.3, 12], "900 K": [0.011, 0.11, 1.1, 11]}, "third": {"300 K": [0.007, 0.07, 0.67, 5.5], "600 K": [0.0065, 0.065, 0.64, 6.3], "900 K": [0.0067, 0.067, 0.67, 6.8]}}, "fermi_level_above_the_conduction_band_bottom_eV": {"300 K": [-0.11, -0.05, 0.01, 0.11], "600 K": [-0.3, -0.18, -0.06, 0.08], "900 K": [-0.52, -0.34, -0.16, 0.04]}, "conductivity_mass_in_electron_masses": {"300 K": [1.7, 1.7, 1.8, 2.1], "600 K": [2.0, 2.0, 2.1, 2.2], "900 K": [2.3, 2.3, 2.3, 2.5]}, "seebeck_mass_in_electron_masses": {"300 K": [2.8, 2.9, 3.1, 3.6], "600 K": [3.4, 3.4, 3.5, 3.7], "900 K": [3.5, 3.5, 3.5, 3.5]}, "highest_power_factor_over_relaxation_time_1e10_W_per_m_K2_s": {"300 K": 14, "600 K": 36, "900 K": 51}, "doping_at_that_power_factor_per_cm3": {"300 K": 6e+20, "600 K": 1e+21, "900 K": 1e+21}, "seebeck_coefficient_at_that_power_factor_microvolt_per_K": {"300 K": -128, "600 K": -169, "900 K": -211}, "gap_of_these_bands_eV": 6.3}, "ground_state": {"method": "r²SCAN", "program": "our DFT code", "energy_above_hull_meV_per_atom": 2, "magnetic_order_without_4f_moments": "none"}, "notes_on_the_results": {"notes": ["The bands are r²SCAN's, corrected by a fit to HSE06's own levels at 60 k-points. Near the edges the fit misses a point that is left out of it by about 3 meV, on average.", "The bands have a gap of 6.30 eV, against a gap of 5.40 eV in r²SCAN. The 4f electrons of Tb are held in the core. That leaves out their moments, which would scatter the carriers, and their levels, which may lie in the gap and trap them.", "Within 0.3 eV of their bottom, the conduction bands have minima at the zone-boundary point k = (1, 0, 0) (one valley), at the zone-boundary point k = (1, 0, 0) (one valley, 0.16 eV higher) and at a point near k = (0, 0.43, 0) (2 valleys, 0.19 eV higher). Here k is in the reciprocal axes of the conventional cell. Valleys with a barrier of under 15 meV between them count as one.", "These bands leave out spin–orbit coupling, which our DFT code can't give with the PAW files that we made to hold 4f in the core. It would change the coefficient wherever it splits or moves a band's edge. In VASP's r²SCAN, the bands have a gap of 5.40 eV with it, and a gap of 5.43 eV without.", "The highest power factor is sought among the dopings of 10¹⁷ to 10²¹ per cm³ that give the coefficient the carriers' own sign, and leave the Fermi level within 0.5 eV of the gap. At 600 and 900 K it is still rising at one of those limits."]}, "run_times": {"this_property": ["Our DFT code, r²SCAN single point with band energies, 5 runs (8 atoms, 72 k-points): from 8 s (bands at 12 k-points) to 25 s (bands at 72 k-points) on 4 vCPUs (Intel Xeon), summing to 78 s.", "Our DFT code, r²SCAN single point with band energies (8 atoms, 72 k-points, bands at 266 k-points): 15 s on 16 vCPUs (Intel Xeon).", "Gaussian-process model of a hybrid's correction to the bands, 3 runs: 2 to 3 s each on 4 vCPUs (AMD EPYC), summing to 7 s.", "Our DFT code, HSE06 single point with band energies, 2 runs (8 atoms, 30 k-points, light settings): 88 s (bands at 20 k-points) and 1.9 min (bands at 28 k-points) on 16 vCPUs (Intel Xeon).", "BoltzTraP2, band interpolation and Boltzmann transport (8 atoms, 11 bands, 387 irreducible k-points): 6 s on 4 vCPUs (AMD EPYC).", "BoltzTraP2, band interpolation and search for valleys (8 atoms, 11 bands, 387 irreducible k-points): 4 s on 4 vCPUs (AMD EPYC).", "Together these used 64 vCPU-minutes."]}}